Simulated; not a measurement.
{"formula": "NbMo14Al", "space_group": "Cmmm", "property": "electric field gradients and quadrupole couplings", "method": {"name": "r²SCAN", "program": "dft", "known_error": "In our tests on 74 crystals, 83 quadrupole couplings of various elements lay typically 10% from the measured ones, and within 25% four times in five, though small ones can be far off."}, "notes": ["The gradients are for atoms at rest. Vzz is the tensor's principal value of largest size. A coupling is the size of eQVzz/h, for the isotope's tabulated quadrupole moment Q (Stone, IAEA, INDC(NDS)-0833, 2021). A site's number counts its element's sites in the structure's order."], "caution": "Some of these results are doubtful; see the notes after them.", "structure": {"cell": {"a": 6.301, "b": 8.931, "c": 8.925}, "sites": [["Nb", "2a", 0, 0, 0], ["Mo", "2c", 0.5, 0, 0.5], ["Mo", "2d", 0, 0, 0.5], ["Mo", "4e", 0.25, 0.25, 0], ["Mo", "4f", 0.25, 0.25, 0.5], ["Mo", "8n", 0, 0.2546, 0.2481], ["Mo", "8o", 0.2489, 0, 0.2554], ["Al", "2b", 0.5, 0, 0]], "relaxed_in": "r²SCAN", "starting_structure": "a calculated one from the Alexandria database"}, "values": {"sites": {"Nb": {"Vzz_1e21_V_per_m2": 2.66, "asymmetry": 0.04, "isotope": "93Nb", "quadrupole_coupling_size_MHz": 20.6, "highest_NQR_line_MHz": 3.43}, "Mo1": {"Vzz_1e21_V_per_m2": -1.15, "asymmetry": 0.75, "isotope": "95Mo", "quadrupole_coupling_size_MHz": 0.612, "highest_NQR_line_MHz": 0.169}, "Mo2": {"Vzz_1e21_V_per_m2": 2.08, "asymmetry": 0.6, "isotope": "95Mo", "quadrupole_coupling_size_MHz": 1.11, "highest_NQR_line_MHz": 0.313}, "Mo3": {"Vzz_1e21_V_per_m2": 2.85, "asymmetry": 0.42, "isotope": "95Mo", "quadrupole_coupling_size_MHz": 1.52, "highest_NQR_line_MHz": 0.441}, "Mo4": {"Vzz_1e21_V_per_m2": 0.68, "asymmetry": 0.5, "isotope": "95Mo", "quadrupole_coupling_size_MHz": 0.36, "highest_NQR_line_MHz": 0.103}, "Mo5": {"Vzz_1e21_V_per_m2": 1.76, "asymmetry": 0.48, "isotope": "95Mo", "quadrupole_coupling_size_MHz": 0.939, "highest_NQR_line_MHz": 0.27}, "Mo6": {"Vzz_1e21_V_per_m2": 1.11, "asymmetry": 0.83, "isotope": "95Mo", "quadrupole_coupling_size_MHz": 0.59, "highest_NQR_line_MHz": 0.16}, "Al": {"Vzz_1e21_V_per_m2": 0.48, "asymmetry": 0.05, "Vzz_axis": "along c", "isotope": "27Al", "quadrupole_coupling_size_MHz": 1.72, "highest_NQR_line_MHz": 0.515}}}, "ground_state": {"method": "r²SCAN", "program": "dft", "energy_above_hull_meV_per_atom": 55, "magnetic_order": "none"}, "notes_on_the_results": {"notes": ["By Löwdin's projections, Al's p orbital along the axis of Vzz holds 0.83 electrons, and the two across it 0.83 each on average. These counts move charge from anions to cations, so they compare only between sites with like neighbours, and to about 0.03 electron. In our tests an imbalance of under 0.2 electron followed the gradient poorly.", "At Nb, Mo1, Mo2, Mo3, Mo4, Mo5 and Mo6, a coarser mesh of k-points may change the gradient by up to a quarter, or by 0.04 × 10²¹ V/m² where it is small.", "Where the asymmetry is near 1, Vzz's sign and axis say little."]}, "run_times": {"this_property": ["r²SCAN single point with electric field gradients, 2 runs (16 atoms): 25 s (360 k-points) and 42 s (800 k-points) on 16 vCPUs (Intel Xeon).", "r²SCAN single point (16 atoms, 864 k-points): 33 s on 16 vCPUs (Intel Xeon).", "Together these used 27 vCPU-minutes."]}}